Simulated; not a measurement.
{"series": "W(CH3C(CH2)(CH3)N)((CH3)3CN)*, on the clean faces of conductors", "what_changes": "the face", "about": "These values are gathered from the members' own records, and the series may have further members that aren't given here. A pair of members is compared in the methods that have both. The methods disagree on it if two put it in opposite orders, each by more than any stated margin, and it's otherwise too close to tell if one is within that margin. Signs are counted likewise. A percentage is null where the mean size is within the margin. Agreement between methods doesn't show that they're right.", "quantities": [{"quantity": "the energy of W(solid) + 8 CH4(g) + 2 NH3(g) → W(CH3C(CH2)(CH3)N)((CH3)3CN)* + 10.5 H2(g), in eV", "methods_and_checks": ["Plane-wave PAW DFT. rev-vdW-DF2 made the structures and vibrations, from starts that learned potentials proposed, and r²SCAN+rVV10, optB88-vdW and RPBE are single points on those structures. optB88-vdW is close kin to rev-vdW-DF2, so their agreement shows little, and RPBE has no dispersion, so it binds large fragments too weakly. A star marks what is adsorbed. Each fragment is alone in its cell on a clean face, where a film that grows is crowded and rough. Energies are electronic, with no zero-point energy unless they say so. Against 9 binding energies of H, O and small molecules on Ru, Rh and Ir, derived from measurements, the mean absolute error was 0.33 eV (29% of the mean size) in rev-vdW-DF2, 0.49 (43%) in r²SCAN+rVV10, 0.33 (29%) in optB88-vdW and 0.29 (25%) in RPBE. In rev-vdW-DF2, all of them were too strong. RPBE's error is mostly that of NH₃ and two alkanes, which it binds too weakly or not at all. In rev-vdW-DF2, 7 differences between them of over 0.2 eV (0.61 on average) were 25% off, and 100% had the right sign. So rev-vdW-DF2 missed our pass mark (0.2 eV and 25%, with differences under 50% off and 85% right in sign). Trends between faces are barely tested. No measured case had a halogen, a precursor or a large ligand, or was on Mo or a compound. In all 26 whole reactions that were checked against tabulated enthalpies (of metal halides, carbonyls and RuO₄), all four methods put the way from the gaseous precursor to the film too far uphill, by a mean 1.6 to 1.9 eV a molecule (47% to 57% of the mean size). Their spread doesn't show this error, and how it's shared among the steps is unknown."], "members": [{"member": "W(110)", "note": "It has a ligand that touches its W only by another atom than the usual N, which is 3.41 Å away.", "rev-vdW-DF2": 3.12, "r²SCAN+rVV10": 3.57, "optB88-vdW": 3.06, "RPBE": 7.19}, {"member": "tetragonal WSi₂(112)", "rev-vdW-DF2": 3.9, "r²SCAN+rVV10": 4.57, "optB88-vdW": 3.66, "RPBE": 6.94}], "agreement": {"margin": 0.05, "all methods but RPBE": {"on_each_member's_sign": {"agree": 2, "disagree": 0}, "on_each_pair's_order": {"agree": 1, "disagree": 0}}, "all methods": {"on_each_member's_sign": {"agree": 2, "disagree": 0}, "on_each_pair's_order": {"agree": 0, "disagree": 1}}, "r²SCAN+rVV10 against rev-vdW-DF2": {"on_each_member's_sign": {"agree": 2, "disagree": 0}, "on_each_pair's_order": {"agree": 1, "disagree": 0}, "mean_difference": 0.56, "mean_absolute_difference_as_percent_of_the_mean_size": 16.0, "mean_absolute_difference_in_changes_between_members_as_percent_of_their_mean_size": 28.2}, "optB88-vdW against rev-vdW-DF2": {"on_each_member's_sign": {"agree": 2, "disagree": 0}, "on_each_pair's_order": {"agree": 1, "disagree": 0}, "mean_difference": -0.15, "mean_absolute_difference_as_percent_of_the_mean_size": 4.3, "mean_absolute_difference_in_changes_between_members_as_percent_of_their_mean_size": 23.1}, "RPBE against rev-vdW-DF2": {"on_each_member's_sign": {"agree": 2, "disagree": 0}, "on_each_pair's_order": {"agree": 0, "disagree": 1}, "mean_difference": 3.56, "mean_absolute_difference_as_percent_of_the_mean_size": 101.3, "mean_absolute_difference_in_changes_between_members_as_percent_of_their_mean_size": 132.1}}}]}